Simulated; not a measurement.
{"formula": "GdPuH2I4", "space_group": "P-6m2", "property": "a calculation that gave no result", "of": {"calculation": "an absorption spectrum", "settings": {"gap": "HSE06", "wavelength": 589, "thickness": 500}}, "method": {"name": "an absorption spectrum, for the crystal as relaxed in r²SCAN+rVV10", "program": "dft"}, "notes": ["The remaining notes are on the crystal's structure and ground state.", "A partly filled 5f shell has several states in r²SCAN, and a calculation can end in one that is up to 0.1 eV per atom above the lowest, with another gap and another ranking of the magnetic orders.", "With moments on an open 5f shell, the gap in r²SCAN+rVV10 was typically one to two thirds of HSE06's in our tests, both without spin–orbit coupling, which may narrow them.", "r²SCAN+rVV10 can choose the wrong magnetic order, or give one to a crystal that really has none."], "caution": "The crystal's structure or ground state is in some doubt; see the notes after the results.", "structure": {"cell": {"a": 4.045, "c": 15.452}, "sites": [["Gd", "1a", 0, 0, 0], ["Pu", "1b", 0, 0, 0.5], ["H", "1c", "1/3", "2/3", 0], ["H", "1f", "2/3", "1/3", 0.5], ["I", "2h", "1/3", "2/3", 0.3604], ["I", "2i", "2/3", "1/3", 0.1368]], "relaxed_in": "r²SCAN+rVV10", "starting_structure": "a calculated one from the Open Quantum Materials Database"}, "ground_state": {"method": "r²SCAN+rVV10", "program": "dft", "energy_above_hull_meV_per_atom": 0, "magnetic_order": "antiferromagnetic"}, "notes_on_the_results": {"notes": ["The electrons settled in another state when the spectrum was calculated.", "The remaining notes are on the crystal's structure and ground state.", "The ground state's moments on plutonium are the spins alone, without the orbital moments that spin–orbit coupling brings. The real moments on plutonium, and their order, may be quite different, or they may vanish.", "In its magnetic order, a distortion shifts atoms by up to 0.01 Å, which is averaged out in the structure that is given."]}, "run_times": {"this_calculation": ["r²SCAN+rVV10 single point with independent-particle optics (16 atoms, 216 k-points, 1 k-point for the optics, 73 empty bands, spin-polarised): 3.0 min on 16 vCPUs (Intel Xeon)."]}}